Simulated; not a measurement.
{"formula": "BaNbVO6", "space_group": "P3", "property": "surface energy and band edges", "of": {"face": "(1 1 -2 0)", "terminations": ["O, with O at 0.12 Å, O at 0.49 Å and BaNbV at 1.07 Å beneath it as cut", "O, with O at 0.09 Å, O at 0.59 Å and BaNbV at 1.09 Å beneath it as cut"]}, "method": {"name": "r²SCAN on a slab", "program": "dft"}, "notes": ["The slab's two sides differ, so its energy and stress are their means, and any pair of numbers is in the order of the terminations.", "The slab is bare and stoichiometric. A learned potential (PET-OMat) chose its cut and starting positions, from which r²SCAN relaxed it, with its middle held.", "The remaining notes are on the crystal's structure and ground state.", "In our tests on thirteen oxides of pentavalent V, the gap in r²SCAN was from 13% narrower than the measured one to 30% wider, and more often wider."], "caution": "Some of these results are doubtful; see the notes after them.", "values": {"mean_surface_energy_J_per_m2": null, "ionisation_energy_eV": null, "electron_affinity_eV": null}, "structure": {"cell": {"a": 5.203, "c": 5.691}, "sites": [["Ba", "1a", 0, 0, 0], ["Nb", "1b", "1/3", "2/3", 0.4543], ["V", "1c", "2/3", "1/3", 0.5493], ["O", "3d", 0.3961, 0.0156, 0.3083], ["O", "3d", 0.4084, 0.397, 0.6957]], "relaxed_in": "r²SCAN", "starting_structure": "a calculated one from the Alexandria database", "slab": {"atoms": 54, "thickness_A": 15.6, "surface_cell": {"a": 5.69, "b": 9.01, "gamma": 90.0}}}, "ground_state": {"method": "r²SCAN", "program": "dft", "energy_above_hull_meV_per_atom": 58, "magnetic_order": "none"}, "notes_on_the_results": {"notes": ["More than 3.5 Å below the face, neighbouring atoms move 0.5 Å against each other as the slab relaxes, so it may no longer be a piece of this crystal. So its figures are unreliable, and none is given as a value.", "The cut breaks 3.9 Ba–O (2.68 to 2.72 Å), 3.9 Nb–O (1.87 to 2.13 Å) and 3.9 V–O (1.75 to 2.07 Å) bonds per nm², for the two new faces together."], "on_the_method": {"known_error": "None applies, since it gives no value."}}, "run_times": {"this_property": ["The learned potential PET-OMat, first guess at the structure, which DFT may not use (9 atoms): 10 s on 4 vCPUs (AMD EPYC).", "The learned potential PET-OMat, screening and relaxations of candidate slabs, 5 runs (at most 128 atoms): from 88 s (1 face) to 6.8 min (13 faces) on 16 vCPUs, summing to 15 min.", "r²SCAN single point, 10 runs (cell with vacuum): from 12 s (36 atoms, 12 k-points) to 49 s (90 atoms, 8 k-points) on 16 vCPUs, summing to 4.4 min.", "r²SCAN single point, 5 runs: from 16 s (9 atoms, 84 k-points) to 33 s (18 atoms, 48 k-points) on 4 vCPUs (Intel Xeon), summing to 2.1 min.", "r²SCAN relaxation in a fixed cell, 4 runs (cell with vacuum): from 22 s (54 atoms, 6 k-points, 9 steps) to 77 s (90 atoms, 8 k-points, 10 steps) on 16 vCPUs, summing to 2.8 min.", "r²SCAN single point with band energies, 2 runs (bands at 22 k-points, cell with vacuum): 39 s (54 atoms, 12 k-points) and 1.7 min (90 atoms, 8 k-points) on 16 vCPUs (AMD EPYC).", "r²SCAN single point with band energies (9 atoms, 4×4×4 k-mesh, bands at 1 k-point): 8 s on 4 vCPUs (Intel Xeon).", "HSE06 single point with band energies (9 atoms, 4×4×4 k-mesh, bands at 4 k-points): 17 s on 16 vCPUs (AMD EPYC).", "HSE06 single point (54 atoms, 6 k-points, cell with vacuum): 6.4 min on 16 vCPUs (Intel Xeon).", "Together these used 8.5 vCPU-hours.", "These runs were for 5 cuts of its faces together."]}}